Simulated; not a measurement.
{"formula": "Mo1.25Ta3.75Si3", "space_group": "I4/mcm", "property": "random alloy", "of": {"alloy": "(Mo1-xTax)5Si3", "x": 0.75}, "method": {"name": "r²SCAN on a special quasirandom cell of 64 atoms, at 0 K and without the entropy of mixing", "program": "The DFT code, and icet 4.0 for the arrangement", "known_error": "We have no test on such alloys, and in our tests on eight alloys of two metals, the mixing energy missed the measured or fitted one by 17 meV per atom on average, and by 48 in Cu–Au."}, "notes": ["Neither end member was found to have moments, and the cell was calculated without spin.", "Mo is spread evenly over 2 kinds of site, though real atoms may prefer one.", "The formation energy is relative to bcc Ta, bcc Mo and diamond Si."], "structure": {"cell": {"a": 9.874, "c": 5.05}, "sites": [[{"Mo": 0.25, "Ta": 0.75}, "4b", 0, 0.5, 0.25], [{"Mo": 0.25, "Ta": 0.75}, "16k", 0.075, 0.2211, 0], ["Si", "4a", 0, 0, 0.25], ["Si", "8h", 0.1664, 0.6664, 0]], "relaxed_in": "r²SCAN", "starting_structure": "one between the relaxed Mo5Si3 and Ta5Si3, both begun in the structure of Mo5Si3, which is a measured one from the Crystallography Open Database"}, "values": {"mixing_energy_meV_per_atom": -7.4, "interaction_parameter_eV_per_shared_site": -0.063, "formation_energy_eV_per_atom": -0.569, "density_g_per_cm3": 11.91, "volume_Å3_per_atom": 15.39, "volume_above_vegards_law_percent": 0.0}, "ground_state": {"method": "r²SCAN", "program": "dft", "energy_above_hull_meV_per_atom": 47}, "notes_on_the_results": {"notes": ["Among measured and predicted phases the hull is of Ta5Si3 (I4/mcm), TaMoSi (P-62m) and MoSi2 (I4/mmm), and lies 54 meV per atom below the end members in this structure, from which the mixing energy is taken.", "The mixing energy takes the end members on the cell's own k-points, and would be −7.1 meV per atom with them on their usual meshes. In our tests on small cells of metals, the k-points left errors of up to 4 meV per atom in the mixing energy.", "The structure is the supercell's average, in Mo5Si3's symmetry, and the atoms lie up to 0.08 Å from its sites. A learned potential took the relaxation's first steps, and DFT finished it."]}, "run_times": {"this_property": ["The learned potential PET-MAD, first guess at the structure, which DFT may not use, 2 runs (16 atoms): 11 to 13 s each on 4 vCPUs.", "r²SCAN single point, 8 runs: from 7 s (16 atoms, 160 k-points, light settings) to 32 s (32 atoms, 80 k-points, spin-polarised, light settings) on 4 vCPUs, summing to 2.6 min.", "r²SCAN single point, 3 runs (spin-polarised, light settings): from 5 s (16 atoms, 160 k-points) to 11 s (32 atoms, 80 k-points) on 16 vCPUs (AMD EPYC), summing to 24 s.", "r²SCAN relaxation, 2 runs (16 atoms): 15 s (160 k-points, 5 steps) and 19 s (375 k-points, 4 steps) on 4 vCPUs (AMD EPYC 9R45).", "r²SCAN single point with band energies (16 atoms, 192 k-points, bands at 129 k-points): 23 s on 4 vCPUs (AMD EPYC 9R45).", "r²SCAN single point, 5 runs (16 atoms): from 10 s (160 k-points, light settings) to 29 s (160 k-points, spin-polarised, light settings) on 4 vCPUs (Intel Xeon), summing to 91 s.", "r²SCAN single point, 3 runs: from 46 s (16 atoms, 480 k-points) to 6.0 min (64 atoms, 120 k-points) on 16 vCPUs (Intel Xeon), summing to 7.7 min.", "r²SCAN relaxation, 2 runs: 7 s (16 atoms, 160 k-points, 4 steps) and 3.8 min (64 atoms, 48 k-points, 5 steps) on 16 vCPUs (Intel Xeon).", "r²SCAN single point with band energies (16 atoms, 180 k-points, bands at 129 k-points): 18 s on 16 vCPUs (Intel Xeon).", "The learned potential PET-MAD, relaxations of the shaken end members, with the choice of their supercell (64 atoms): 48 s on 4 vCPUs (AMD EPYC).", "icet and the learned potential PET-MAD, search for a special quasirandom structure, and its relaxation to start DFT from (64 atoms): 45 s on 4 vCPUs (AMD EPYC).", "Together these used 3.7 vCPU-hours.", "Its runs, timed or not, include those on its pure end members."]}}